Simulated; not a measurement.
{"formula": "Y8NSe3S4", "space_group": "R-3m", "property": "orbital make-up of the electronic states", "method": {"name": "r²SCAN, with Löwdin's projections of the states", "program": "our DFT code", "known_error": "In our tests on 61 crystals, our DFT code and VASP agreed within 0.05 eV on a centre and 1 point on a share nine times in ten, but another choice of orbitals often changes a share by 10 to 60% of itself, and typically moves a centre by 0.1 eV, or by 0.3 for an early metal's d and 0.7 for a metal's p."}, "notes": ["Our DFT code projects the states on free atoms' orbitals, made orthogonal by Löwdin's method, and our own script averages over energy, so counts and shares are approximate.", "A shell's centre is the mean energy of the middle 80% of its filled states, over all its element's atoms, and its marks are the means around their 10% and 90% points. Its count includes its share of the bonds, so a formally empty shell has one too.", "What a shell has below the lowest energy that is counted, as in the 2s bands of N, O and F, is left out, so its count can be short.", "Energies are from the Fermi level, and states are counted down to −12 eV. A shell may have gaps between its marks, so its centre is a mean and needn't be a level. Weight in a distant band can pull a mark far out, and the centre too.", "Densities of states are of both spins, and are converged to about 5%, except beside narrow peaks and in dips. Those at the Fermi level are averaged over about 0.1 eV, so beside a steep edge they take in its tail.", "The rest of the states lies in shells that aren't named, such as most elements' outer s, or in no orbital, as between the atoms. Most metals' empty p shells aren't projected on, so their neighbours' counts and shares take in part of that weight.", "The d shell of Y is wide enough to take in part of the neighbours' states, so its weight in the filled states and at the Fermi level can be too high.", "These states are calculated without spin–orbit coupling, which would split Se 4p."], "values": {"filled_shells": {"Y 4d": {"electrons_per_atom": 1.9, "centre_eV": -3.46, "lower_mark_eV": -6.3, "upper_mark_eV": -0.3}, "N 2p": {"electrons_per_atom": 4.1, "centre_eV": -4.04, "lower_mark_eV": -4.5, "upper_mark_eV": -3.6}, "Se 4p": {"electrons_per_atom": 4.6, "centre_eV": -5.12, "lower_mark_eV": -6.4, "upper_mark_eV": -4.0}, "S 3p": {"electrons_per_atom": 4.7, "centre_eV": -5.33, "lower_mark_eV": -6.6, "upper_mark_eV": -3.7}}, "states_at_the_fermi_level_per_eV_per_atom": 0.35, "mean_states_per_eV_per_atom_in_ranges_from_the_fermi_level": {"−1.5 to 0 eV": 0.26, "−0.3 to 0 eV": 0.38, "0 to 0.3 eV": 0.31, "0 to 1.5 eV": 0.53}, "shares_at_the_fermi_level_percent": {"Y 4d": 84, "S 3p": 5, "Se 4p": 3, "N 2p": 1, "the rest": 7}, "states_at_the_fermi_level_per_eV_per_atom_of_its_element": {"Y 4d": 0.59, "N 2p": 0.057, "Se 4p": 0.064, "S 3p": 0.069}}, "structure": {"cell": {"a": 7.895, "c": 19.089}, "sites": [["Y", "6c", 0, 0, 0.2428], ["Y", "18h", 0.1475, 0.8525, 0.0792], ["N", "3a", 0, 0, 0], ["Se", "9e", 0.5, 0, 0], ["S", "3b", 0, 0, 0.5], ["S", "9d", 0.5, 0, 0.5]], "relaxed_in": "r²SCAN", "starting_structure": "a calculated one from the Alexandria database"}, "ground_state": {"method": "r²SCAN", "program": "our DFT code", "energy_above_hull_meV_per_atom": 58, "magnetic_order": "none"}, "notes_on_the_results": {"notes": ["Within 1.5 eV of the Fermi level the density of states, per eV and atom and averaged over about 0.1 eV, is highest (0.76) at +1.10 eV. Within 1.5 eV of the Fermi level it is lowest (0.14) at the lower end of that range."]}, "run_times": {"this_property": ["Our DFT code, r²SCAN single point with density of states (16 atoms, 6×6×6 k-mesh, 10×10×10 k-mesh for the density of states): 29 s on 16 vCPUs (AMD EPYC)."]}}